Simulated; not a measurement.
{"formula": "Nb5Ir4Zn", "space_group": "P4/mmm", "property": "relaxed structure and formation energy", "method": {"name": "r²SCAN", "program": "dft", "known_error": "On alloys and other crystals with few anions or none in our tests, it missed measured formation enthalpies by 0.05 eV per atom and volumes by 1.5% on average. Its competing phases and elements may have used any of our builds. Put on one zero, their energies agreed within 0.13 meV per atom in nine of ten, but about one magnetic run in fifty ended in another state."}, "notes": ["A learned potential took the relaxation's first steps, and DFT finished it. No distortion of lower symmetry was looked for, except any that an order of spins or orbitals brings, so the crystal may be unstable against one.", "In our tests the cohesive energies of 22 transition metals missed by 0.4 eV per atom on average, and a compound carries its elements' errors in proportion.", "The states at the Fermi level are averaged over about 0.1 eV.", "A label such as Nb1 counts that element's sites, in the structure's order.", "The formation energy is relative to bcc Nb, fcc Ir and hcp Zn.", "Our list of phases has no other structure of this formula, so none was compared."], "structure": {"cell": {"a": 2.861, "c": 19.398}, "sites": [["Nb", "1a", 0, 0, 0], ["Nb", "2g", 0, 0, 0.1997], ["Nb", "2g", 0, 0, 0.3976], ["Ir", "2h", 0.5, 0.5, 0.0991], ["Ir", "2h", 0.5, 0.5, 0.2992], ["Zn", "1d", 0.5, 0.5, 0.5]], "relaxed_in": "r²SCAN", "before_relaxation": {"source": "a calculated one from the Alexandria database", "space_group": "P4/mmm", "cell": {"a": 2.881, "c": 19.573}, "sites": [["Nb", "1a", 0, 0, 0], ["Nb", "2g", 0, 0, 0.1996], ["Nb", "2g", 0, 0, 0.3971], ["Ir", "2h", 0.5, 0.5, 0.0989], ["Ir", "2h", 0.5, 0.5, 0.2996], ["Zn", "1d", 0.5, 0.5, 0.5]]}}, "values": {"formation_energy_eV_per_atom": -0.481, "energy_above_hull_meV_per_atom": 61, "cohesive_energy_eV_per_atom": 6.69, "band_gap_eV": 0.0, "states_at_fermi_level_per_eV_per_atom": 0.79, "unenhanced_sommerfeld_coefficient_mJ_per_K2_per_mol_of_atoms": 1.85, "density_g_per_cm3": 13.58, "volume_Å3_per_atom": 15.88, "magnetic_order": "none", "formation_energy_with_spin_orbit_eV_per_atom": -0.479, "band_gap_with_spin_orbit_eV": 0.0, "states_at_fermi_level_with_spin_orbit_per_eV_per_atom": 0.78, "dimensions_of_bonding": 3, "is_polar": false, "nearest_neighbours_Å": {"Nb–Ir": 2.78, "Nb–Zn": 2.84}, "neighbours": {"Nb1": "8 Ir at 2.79 Å and 4 Nb at 2.86 Å [cuboctahedron]", "Nb2": "8 Ir (4 at 2.80 and 4 at 2.81 Å) and 4 Nb at 2.86 Å [cuboctahedron]", "Nb3": "4 Ir at 2.78 Å, 4 Zn at 2.84 Å and 4 Nb at 2.86 Å [cuboctahedron]", "Ir1": "8 Nb (4 at 2.79 and 4 at 2.81 Å) and 4 Ir at 2.86 Å [cuboctahedron]", "Ir2": "8 Nb (4 at 2.78 and 4 at 2.80 Å) and 4 Ir at 2.86 Å [cuboctahedron]", "Zn": "8 Nb at 2.84 Å and 4 Zn at 2.86 Å [cuboctahedron]"}, "shortest_distances_of_other_pairs_Å": {"Ir–Zn": 3.89}, "lowest_mixture_of_other_formulas": [{"formula": "Nb3Ir", "space_group": "Pm-3n", "share_of_atoms": 0.4, "formation_energy_eV_per_atom": -0.487, "structure_is_from": "the Materials Project"}, {"formula": "NbIr2Zn", "space_group": "I4/mmm", "share_of_atoms": 0.4, "formation_energy_eV_per_atom": -0.572, "structure_is_from": "Alexandria"}, {"formula": "NbIr", "space_group": "Cmcm", "share_of_atoms": 0.2, "formation_energy_eV_per_atom": -0.59}], "energy_above_that_mixture_meV_per_atom": 61}, "notes_on_the_results": {"notes": ["The values with spin–orbit coupling rest on a further run, with no atom moved. All the others leave it out. The coupling's change in the states at the Fermi level is only rough, above all near a band's edge, since its tetrahedra aren't corrected for the bands' curvature.", "The hull is built from a list of measured and predicted phases of these elements, in the same method. Most of those were relaxed by a learned potential and then loosely by DFT, which in a few left the potential's cell as it was. Where a further search of such a phase's structure and magnetic order ended lower and lowers the hull, that result counts.", "No lower state came from starting with parallel or opposed spins. The first, coarse run had moments, which died in the relaxation."]}, "run_times": {"relaxation_and_ground_state": ["The learned potential PET-MAD, first guess at the structure, which DFT may not use (10 atoms): 13 s on 4 vCPUs (AMD EPYC).", "r²SCAN single point, 21 runs: from 10 s (10 atoms, 196 k-points, light settings) to 38 s (20 atoms, 98 k-points, spin-polarised, light settings) on 4 vCPUs (AMD EPYC), summing to 6.9 min.", "r²SCAN single point (20 atoms, 121 k-points, spin-polarised, light settings): 16 s on 16 vCPUs (AMD EPYC).", "r²SCAN relaxation, 2 runs (10 atoms, 242 k-points, spin-polarised, 5 steps): 14 s each on 16 vCPUs (AMD EPYC).", "r²SCAN single point with band energies (10 atoms, 288 k-points, bands at 155 k-points): 9 s on 16 vCPUs (AMD EPYC).", "r²SCAN single point with density of states (10 atoms, 100 k-points, 800-point k-mesh for the density of states): 20 s on 4 vCPUs (AMD EPYC).", "r²SCAN+SOC single point with density of states (10 atoms, 100 k-points, 800-point k-mesh for the density of states): 20 s on 16 vCPUs (AMD EPYC).", "Together these used 49 vCPU-minutes."]}}